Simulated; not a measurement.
{"formula": "KNaCdO2", "space_group": "C2/m", "property": "effective masses", "method": {"name": "r²SCAN without spin–orbit coupling or phonons, as the bare bands' conductivity masses, averaged over each edge's carriers at 300 K", "program": "The DFT code and BoltzTraP2 26.3.1"}, "notes": ["A carrier's mass is the harmonic mean over directions.", "The distance to the next band is the least at one k-point, among the states within 0.1 eV of the edge.", "Values are capped at 50 mₑ. A heavier mass is only rough, and the interpolation's noise can make it far too light.", "Coordinates of k are in the reciprocal axes of the conventional cell.", "The remaining notes are on the crystal's structure and ground state.", "The gap of an oxide of Zn, Cd, In or tetravalent Sn in r²SCAN is often half the real one."], "caution": "Some of these results are doubtful; see the notes after them.", "structure": {"cell": {"a": 12.915, "b": 3.586, "c": 8.096, "beta": 107.57}, "sites": [["K", "4i", 0.1932, 0, 0.1454], ["Na", "4i", 0.1695, 0, 0.5354], ["Cd", "4i", 0.4727, 0, 0.2643], ["O", "4i", 0.1269, 0, 0.7953], ["O", "4i", 0.3593, 0, 0.6429]], "relaxed_in": "r²SCAN", "starting_structure": "a calculated one from the Alexandria database"}, "values": {"electron_mass_mₑ": 0.4, "electron_masses_by_direction_mₑ": {"along b": 0.33, "at 2° from the normal to the bc plane": 0.4, "at 2° from c": 0.53}, "electron_density_of_states_mass_mₑ": 0.4, "effective_density_of_conduction_states_at_300_K_per_cm3": 6.3e+18, "conduction_bottom_at": "Γ", "distance_to_the_next_conduction_band_eV": 1.74, "hole_mass_mₑ": 2.9, "hole_masses_by_direction_mₑ": {"along b": 1.0, "at 17° from [101]": 14, "at 9° from [10−1]": "over 50"}, "hole_density_of_states_mass_mₑ": 5.7, "effective_density_of_valence_states_at_300_K_per_cm3": 3.4e+20, "valence_top_at": "zone-boundary point k = (0, 0, 0.5)", "distance_to_the_next_valence_band_eV": 0.02}, "ground_state": {"method": "r²SCAN", "program": "dft", "energy_above_hull_meV_per_atom": 22, "magnetic_order": "none"}, "notes_on_the_results": {"notes": ["Holes, whose edge lies at the zone-boundary point k = (0, 0, 0.5): 1.04 mₑ along b, 13.7 at 17° from [101] and 71 at 9° from [10−1], with a harmonic mean of 2.87. Their density-of-states mass, with all bands and valleys, is 5.66 mₑ. At the edge's own wavevector, the next band lies 0.12 eV lower. Among the states within 0.1 eV of the edge, that vertical distance falls to about 0.02 eV.", "The gap of these bands, 1.21 eV, is well under HSE06's with spin–orbit coupling, 2.17, so their edges may be other states than the real ones, or have other shapes.", "The remaining notes are on the crystal's structure and ground state.", "Another structure of this formula, one from our own calculations in space group C2/c, lies 21 meV per atom below the crystal."], "on_the_method": {"known_error": "These bands' gap is far from HSE06's, which our tests don't cover, and a light band's mass can then be off by a factor of two or more."}}, "run_times": {"this_property": ["r²SCAN single point with band energies (10 atoms, 60 k-points, bands at 86 k-points): 18 s on 4 vCPUs (Intel Xeon).", "r²SCAN single point with band energies, 4 runs (10 atoms, 60 k-points): from 7 s (bands at 206 k-points) to 18 s (bands at 320 k-points) on 16 vCPUs (Intel Xeon), summing to 41 s.", "BoltzTraP2, band interpolation and Boltzmann transport (10 atoms, 5 bands, 513 irreducible k-points): 6 s on 4 vCPUs (Intel Xeon).", "Together these used 13 vCPU-minutes."]}}